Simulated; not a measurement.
{"formula": "Zn2In2S5", "space_group": "R3m", "property": "relaxed structure and ground state", "method": {"name": "PBEsol", "program": "dft", "in_general": "The crystal is relaxed with density functional theory in a plane-wave PAW code, using PBEsol, a GGA functional, with spin. DFT starts from a learned potential's guess (PET-MAD or PET-OMat) where that lies near the starting structure, and from the starting structure too where the guess goes far. A few collinear magnetic orders are tried wherever a moment survives, and the relaxation keeps the starting symmetry unless such an order lowers it. All this is at 0 K, for perfectly ordered crystals, without zero-point energy, spin–orbit coupling, a Hubbard U or long-range dispersion forces."}, "structure": {"cell": {"a": 3.855, "c": 45.286}, "sites": [["Zn", "3a", 0, 0, 0], ["Zn", "3a", 0, 0, 0.1691], ["In", "3a", 0, 0, 0.407], ["In", "3a", 0, 0, 0.5849], ["S", "3a", 0, 0, 0.0968], ["S", "3a", 0, 0, 0.2229], ["S", "3a", 0, 0, 0.3518], ["S", "3a", 0, 0, 0.4882], ["S", "3a", 0, 0, 0.9507]], "relaxed_in": "PBEsol", "starting_structure": "a calculated one from the Materials Project", "before_relaxation": {"space_group": "R3m", "cell": {"a": 3.922, "c": 46.897}, "sites": [["Zn", "3a", 0, 0, 0], ["Zn", "3a", 0, 0, 0.1711], ["In", "3a", 0, 0, 0.4051], ["In", "3a", 0, 0, 0.5868], ["S", "3a", 0, 0, 0.094], ["S", "3a", 0, 0, 0.2259], ["S", "3a", 0, 0, 0.3517], ["S", "3a", 0, 0, 0.4911], ["S", "3a", 0, 0, 0.9521]]}}, "values": {"volume_Å3_per_atom": 21.59, "density_g_per_cm3": 4.45, "formation_energy_eV_per_atom": -0.621, "band_gap_eV": 0.15, "least_direct_gap_eV": 0.15, "magnetic_order": "none"}, "notes_on_the_results": {"notes": ["Relaxed Zn₂In₂S₅: space group R3m, 9 atoms in the primitive cell, 21.59 Å³ per atom, 4.45 g/cm³", "Neighbours: Zn1 and Zn2 have 4 S at 2.23 to 2.44 Å [ZnS₄ tetrahedron, angles 106 to 113°]. In1 has 4 S (3 at 2.46 and 1 at 2.50 Å) [InS₄ tetrahedron, angles 103 to 115°]. In2 has 6 S (3 at 2.58 and 3 at 2.67 Å) [InS₆ octahedron, angles 85 to 97°]. S1 has 3 In at 2.46 Å. S2 and S5 have 1 Zn at 2.23 to 2.44 Å and 3 In at 2.58 to 2.67 Å. S3 has 3 Zn at 2.38 Å and 1 In at 2.50 Å. S4 has 3 Zn at 2.32 Å. The shortest Zn–Zn distance is 3.86 Å and In–In 3.86 Å.", "The strongest bonds, judged by their lengths, form layers, and the shortest contact between those is Zn–S at 3.27 Å.", "Formation energy: −0.621 eV per atom, from hcp Zn (space group P6_3/mmc), tetragonal In (space group I4/mmm) and orthorhombic S₈ (space group Fddd).", "Magnetism: no moments survive from a start with parallel spins.", "Band gap (PBEsol): 0.15 eV, direct, at Γ. The valence bands are as high at the zone-boundary point k = (0, 0, 1.5), to within 0.01 eV. Here k is in the reciprocal axes of the conventional cell."]}, "run_times": {"this_calculation": ["PBEsol single point, 4 runs (9 atoms): from 4 s (100 k-points, light settings) to 6 s (200 k-points) on 4 vCPUs (AMD EPYC), summing to 20 s.", "PBEsol relaxation, 2 runs (9 atoms, 200 k-points): 7 s (2 steps) and 12 s (7 steps) on 4 vCPUs (AMD EPYC).", "PBEsol single point with band energies, 2 runs (9 atoms, 128 k-points): 6 s (bands at 13 k-points) and 12 s (bands at 88 k-points) on 4 vCPUs (AMD EPYC).", "Together these used 3.8 vCPU-minutes."]}}